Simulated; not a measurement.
{"formula": "V2PdPt5", "space_group": "Pbam", "property": "Bader charges", "method": {"name": "r²SCAN, with Bader's analysis of the density", "program": "our DFT code", "known_error": "In our tests on over 100 crystals, our DFT code's and VASP's mean charges of an element differed by 0.01 e in the median, and by about 0.3 e at most, in perchlorates, where our DFT code's match a calculation with all the electrons."}, "notes": ["A Bader charge is not an oxidation state: in a salt it's usually smaller, and in an alloy it also counts how the atoms share the space.", "Our own script averages the atoms' charges, and gives any maximum of the density on a bond between two like atoms of a non-metal or metalloid to those atoms.", "Electrons between the atoms, as in an electride, count as an atom's unless the density has a maximum there.", "The values leave out spin–orbit coupling.", "The remaining notes are on the crystal's structure and ground state.", "r²SCAN can give a metal moments that are too large, or that the real one lacks, and can choose the wrong order."], "structure": {"cell": {"a": 5.505, "b": 11.012, "c": 3.896}, "sites": [["V", "4g", 0.2485, 0.3746, 0], ["Pd", "2b", 0, 0, 0.5], ["Pt", "2d", 0, 0.5, 0.5], ["Pt", "4g", 0.2506, 0.1246, 0], ["Pt", "4h", 0.0008, 0.2502, 0.5]], "relaxed_in": "r²SCAN", "starting_structure": "a calculated one from the Alexandria database"}, "values": {"mean_charges_e": {"V": 1.39, "Pd": -0.2, "Pt": -0.51}, "mean_basin_volumes_Å3": {"V": 9.3, "Pd": 14.8, "Pt": 16.9}}, "ground_state": {"method": "r²SCAN", "program": "our DFT code", "energy_above_hull_meV_per_atom": 7, "magnetic_order": "ferromagnetic"}, "run_times": {"this_property": ["Our DFT code, r²SCAN single point with Bader charges (16 atoms, 378 k-points, spin-polarised): 2.3 min on 16 vCPUs (Intel Xeon)."]}}